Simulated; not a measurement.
{"formula": "MnFeGe", "space_group": "Pnma", "property": "electric field gradients and quadrupole couplings", "method": {"name": "r²SCAN", "program": "dft", "known_error": "In our tests on 74 crystals, none a known magnet or with a U, 83 quadrupole couplings lay typically 10% from the measured ones, but small ones can be far off, and in four salts with nearly degenerate d orbitals Fe's Mössbauer splittings were mostly 1.6 to 3 times too large."}, "notes": ["The gradients are for atoms at rest. Vzz is the tensor's principal value of largest size. A coupling is the size of eQVzz/h, for the isotope's tabulated quadrupole moment Q (Stone, IAEA, INDC(NDS)-0833, 2021).", "The gradients are those of the magnetic state, whose order, uneven filling of the orbitals or slight distortion can give a site a gradient or an asymmetry that the structure's symmetry forbids. Where it makes a site's atoms differ, the largest is given. An NQR line leaves out the hyperfine field of that order, which would split it.", "The remaining notes are on the crystal's structure and ground state.", "r²SCAN puts the magnetic metals Cr, Fe and Co too low in energy beside many of their compounds, so one that has been made can seem unstable, most of all where that element is among its competing phases.", "r²SCAN can give a metal moments that are too large, or that the real one lacks, and can choose the wrong order.", "r²SCAN's large moments on Mn made several metals' volumes over 5% too large in our tests."], "caution": "Some of these results are doubtful; see the notes after them.", "values": {"sites": {"Mn": {"Vzz_1e21_V_per_m2": 3.84, "asymmetry": 0.11, "Vzz_axis": "at 26° to its shortest bond (to Ge)", "isotope": "55Mn", "quadrupole_coupling_size_MHz": 30.6, "highest_NQR_line_MHz": 9.16}, "Fe": {"Vzz_1e21_V_per_m2": -3.88, "asymmetry": 0.35}, "Ge": {"Vzz_1e21_V_per_m2": 5.83, "asymmetry": 0.59, "isotope": "73Ge", "quadrupole_coupling_size_MHz": 27.6, "highest_NQR_line_MHz": 4.47}}}, "structure": {"cell": {"a": 5.175, "b": 3.803, "c": 7.889}, "sites": [["Mn", "4c", 0.1562, 0.25, 0.0735], ["Fe", "4c", 0.0997, 0.25, 0.7343], ["Ge", "4c", 0.1686, 0.25, 0.3949]], "relaxed_in": "r²SCAN", "starting_structure": "a calculated one from the Alexandria database"}, "ground_state": {"method": "r²SCAN", "program": "dft", "energy_above_hull_meV_per_atom": 75, "magnetic_order": "ferromagnetic"}, "notes_on_the_results": {"notes": ["Among the atoms of Mn, Vzz lies along 2 different directions.", "By Löwdin's projections, Mn's d orbitals hold 5.83 electrons, and dxy + dx²−y² − (dxz + dyz)/2 − dz² is +0.12, with z along the axis of Vzz. These counts move charge from anions to cations, so they compare only between sites with like neighbours, and to about 0.03 electron. A positive imbalance makes Vzz more positive, but uneven p orbitals, which aren't counted, often outweigh it.", "At Fe and Ge, a coarser mesh of k-points may change the gradient by up to a quarter, or by 0.04 × 10²¹ V/m² where it is small.", "The remaining notes are on the crystal's structure and ground state.", "The crystal lies 75 meV per atom above another structure of this formula, one built by analogy with a form of MnNiGe, in space group Pnma too but with its atoms arranged differently."]}, "run_times": {"this_property": ["r²SCAN single point with electric field gradients, 2 runs (12 atoms, spin-polarised): 37 s (560 k-points) and 62 s (1,188 k-points) on 16 vCPUs (AMD EPYC).", "r²SCAN single point (12 atoms, 560 k-points, spin-polarised): 46 s on 16 vCPUs (AMD EPYC).", "Together these used 39 vCPU-minutes."]}}